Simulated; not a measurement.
{"formula": "SiC", "crystal": "4H-SiC", "space_group": "P6_3mc", "property": "how much a point defect lowers the lattice thermal conductivity", "of": {"defect": "Pd on C's site", "site": "2b (0.3333, 0.6667, 0.4381)", "charge": 0, "unpaired_electrons": 0, "guest's_distance_from_that_site_in_r²SCAN_Å": 0.48, "masses_amu": {"Pd": 106.4, "C": 12.0}, "1e20_per_cm3_as_percent_of_the_atoms": 0.1}, "series": ["Defects on C's site in 4H-SiC, at a charge of 0, as scatterers of heat", "Pd on C's site in 4H-SiC, at each charge, as a scatterer of heat", "Pd on C's site in different crystals, at a charge of 0, as a scatterer of heat"], "method": {"programs": "VASP 6.6.1 for the forces, phono3py 4.13 for three-phonon scattering and the Boltzmann equation, FourPhonon 1.3 for four-phonon scattering, and our own scripts for the sum over the three lowest branches, isotope scattering (by Tamura's formula), relaxations, force constants and T-matrix", "steps": ["The defect's spin and starting structure were taken from a separate search of ours in VASP, among several structures. By that search's energies in r²SCAN, set against HSE06's band edges, this is its stable charge for Fermi levels from 2.23 to 3.14 eV above the valence-band top, in a gap of 3.14 eV.", "It was relaxed in r²SCAN in supercells of 72 and 256 sites, and from r²SCAN's structure in HSE06 and in PBEsol in 72, each at that method's own lattice constants. Since one k-point can distort a defect in the small supercell, r²SCAN relaxed it there with 3 symmetric ones, and the force that one alone then leaves was taken out of the other two methods' relaxations. Its distances and stretching constants are given for the large supercell in r²SCAN, and for the small one in the other two.", "In each of those, force constants were calculated for the guest and its first neighbours, and for any far-moved or spin-bearing atoms and their neighbours, by moves of ±0.02 Å, with symmetry used for equivalent atoms. In r²SCAN's small supercell that was done for the nearest 17 atoms, out to about the second neighbours, and every method takes the outer ones' part from there. HSE06 and PBEsol take the change from the small supercell to the large one from r²SCAN. Further out, to about 8 Å, the change in the force constants comes from the defect's strain and the pure crystal's third-order constants.", "Each phonon's rate of scattering is the T-matrix's, which holds to all orders for one defect in an endless crystal (after Mingo and others, 2010). It's averaged over the defect's orientations, multiplied by the concentration, and added to the phonon's other rates. A rate that is given for a frequency is a weighted mean over the phonons within about 12% of it, each scaled to it as the fourth power (or within about 20% and as the square, for the pure crystal's). So near a sharp resonance it can be far from the rate at that very frequency. Mass and bonds interfere, so their separate parts don't add up to the whole. A resonance here is a frequency at which one scattering channel's phase shift rises through an odd multiple of π/2, where that channel scatters as strongly as it can. It may be sharp or very broad, and is counted only if the shift goes on by at least 0.1π before it falls back. The shifts are found with the crystal's spectrum smoothed over about 0.2% of its highest frequency, so a resonance that needs a sharper feature of that spectrum, such as a flat band's edge, isn't counted. In 200 tests on coarser grids of frequencies and wavevectors, 96% gave the same result within 3%. In the others the lowest resonance moved by up to 60%, or was found on only one grid.", "The pure crystal was relaxed in each method, at 0 K and with no thermal expansion. HSE06's was relaxed in r²SCAN with the hybrid's change in the forces and stress added, as found in a supercell of 72 atoms.", "Its harmonic force constants come from moving each atom by ±0.02 Å, in r²SCAN in a supercell of 256 atoms. HSE06's and PBEsol's are those, plus the method's own difference from r²SCAN in 72 atoms. Each supercell has one k-point, away from Γ, and a cutoff of 420 eV. The dipoles' long-range part has VASP's Born charges in PBEsol, and the electronic permittivity in r²SCAN from our DFT code. It's multiplied by 1.02 in HSE06 and 0.92 in PBEsol, as fitted to their distant force constants.", "Its third- and fourth-order constants were fitted to the forces in small, randomly shaken supercells, in r²SCAN and in PBEsol. HSE06 has no fit of its own. It takes r²SCAN's, with the third order multiplied by 1.03, the ratio of the two methods' cubic forces in one shaken supercell.", "The conductivity is the lattice's alone, with three-phonon, four-phonon and natural isotope scattering, and is a mean over directions unless one is named. Relaxation times were summed over a mesh of 3,703 wavevectors, except in the three lowest branches, which our own script summed over 6,000 distinct ones that crowd towards Γ. There the three- and four-phonon rates are interpolated, with the three-phonon ones near Γ calculated on meshes two and four times as fine. For longer waves than were calculated, both are taken to fall as the square of the frequency. What the full solution of the Boltzmann equation adds to the relaxation times' result was taken from a mesh of 1,125 wavevectors, and the tunnelling between branches was added."], "known_error": "This method missed our pass mark against measurements at 300 K. For 11 impurities that give few free carriers, r²SCAN's added thermal resistivity is typically off by a factor of 1.6, either way, where the mark was 1.5. The worst three are off by 2.5 to 3, and the conductivity itself typically by 22%. Of 21 pairs of their samples that differ clearly, 15 are in the right order. A twelfth impurity gave no result. The change in the force constants is cut off beyond the nearest atoms, in every method alike. Against r²SCAN's own forces for a frozen sound wave, on ten dopants, that put the bonds' part of the scattering off by about 10% in the middle of the acoustic band, and by a typical factor of 1.5 (2.7 at worst) at the lowest frequencies tested, either way. Against published calculations of 12 defects, r²SCAN's added resistivity is within 40% for nine. For three shallow dopants it's about two to four times smaller than theirs, which we haven't explained."}, "results": {"r²SCAN": {"mean_conductivity_at_300_K_W_per_m_K": {"pure": 412, "1e17 per cm³": 407, "1e18 per cm³": 376, "1e19 per cm³": 279, "1e20 per cm³": 127, "1e21 per cm³": 37.7}, "defects_per_cm3_that_lower_it_by": {"a tenth": 1.2e+18, "half": 3e+19}, "with_1e20_defects_per_cm3": {"fall_at_300_K_percent": 69, "added_thermal_resistivity_at_300_K_m_K_per_kW": 5.5, "conductivity_at_300_K_with_part_of_the_scattering_W_per_m_K": {"the change of mass alone": 153, "the change of the bonds alone": 203}, "other_conductivities_W_per_m_K": {"across c, at 300 K": {"pure": 438, "with_defects": 130}, "along c, at 300 K": {"pure": 360, "with_defects": 120}, "at 200 K": {"pure": 898, "with_defects": 184}, "at 400 K": {"pure": 260, "with_defects": 101}, "at 600 K": {"pure": 150, "with_defects": 73.9}, "with boundaries that limit free paths to 20 nm, at 300 K": {"pure": 32.1, "with_defects": 23.4}, "with boundaries that limit free paths to 100 nm, at 300 K": {"pure": 93.8, "with_defects": 45.9}, "with boundaries that limit free paths to 1000 nm, at 300 K": {"pure": 233, "with_defects": 69.6}}, "below_which_half_of_the_heat_is_carried_by_relaxation_times_at_300_K": {"frequency_THz": {"pure": 5.1}, "free_path_nm": {"pure": 700}}, "mean_scattering_rates_of_phonons_at_300_K_per_ns": {"2 THz": {"by_the_defects": 2.1, "by_their_mass_alone": 1.0, "by_their_bonds_alone": 0.3, "in_the_pure_crystal": 1.9}, "3 THz": {"by_the_defects": 59, "by_their_mass_alone": 7.5, "by_their_bonds_alone": 1.7, "in_the_pure_crystal": 6.6}, "4 THz": {"by_the_defects": 340, "by_their_mass_alone": 48, "by_their_bonds_alone": 7.0, "in_the_pure_crystal": 6.6}, "6 THz": {"by_the_defects": 80, "by_their_mass_alone": 360, "by_their_bonds_alone": 110, "in_the_pure_crystal": 22}, "8 THz": {"by_the_defects": 120, "by_their_mass_alone": 85, "by_their_bonds_alone": 150, "in_the_pure_crystal": 30}, "12 THz": {"by_the_defects": 130, "by_their_mass_alone": 74, "by_their_bonds_alone": 110, "in_the_pure_crystal": 100}}}, "lowest_resonance": {"frequency_THz": 3.5}, "the_guest's_neighbours": [{"to": "3 Si", "distance_Å": 2.25, "stretching_constant_eV_per_Å2": 11.2}, {"to": "1 Si", "distance_Å": 2.28, "stretching_constant_eV_per_Å2": 10.8}], "C's_neighbours_in_the_pure_crystal": [{"to": "3 Si", "distance_Å": 1.88, "stretching_constant_eV_per_Å2": 10.3}, {"to": "1 Si", "distance_Å": 1.89, "stretching_constant_eV_per_Å2": 9.6}], "principal_stiffnesses_against_moving_that_atom_alone_eV_per_Å2": {"Pd": [14.3, 15.3, 23.7], "C in the pure crystal": [25.0, 25.5, 25.5]}}, "HSE06": {"mean_conductivity_at_300_K_W_per_m_K": {"pure": 454, "1e17 per cm³": 448, "1e18 per cm³": 411, "1e19 per cm³": 297, "1e20 per cm³": 130, "1e21 per cm³": 38.5}, "defects_per_cm3_that_lower_it_by": {"a tenth": 1.1e+18, "half": 2.6e+19}, "with_1e20_defects_per_cm3": {"fall_at_300_K_percent": 71, "added_thermal_resistivity_at_300_K_m_K_per_kW": 5.5, "conductivity_at_300_K_with_part_of_the_scattering_W_per_m_K": {"the change of mass alone": 161, "the change of the bonds alone": 209}, "other_conductivities_W_per_m_K": {"across c, at 300 K": {"pure": 482, "with_defects": 133}, "along c, at 300 K": {"pure": 396, "with_defects": 124}, "at 200 K": {"pure": 973, "with_defects": 186}, "at 400 K": {"pure": 287, "with_defects": 104}, "at 600 K": {"pure": 165, "with_defects": 77.3}, "with boundaries that limit free paths to 20 nm, at 300 K": {"pure": 33.0, "with_defects": 24.0}, "with boundaries that limit free paths to 100 nm, at 300 K": {"pure": 98.2, "with_defects": 47.0}, "with boundaries that limit free paths to 1000 nm, at 300 K": {"pure": 251, "with_defects": 70.8}}, "below_which_half_of_the_heat_is_carried_by_relaxation_times_at_300_K": {"frequency_THz": {"pure": 5.1}, "free_path_nm": {"pure": 820}}, "mean_scattering_rates_of_phonons_at_300_K_per_ns": {"2 THz": {"by_the_defects": 2.2, "by_their_mass_alone": 1.0, "by_their_bonds_alone": 0.33, "in_the_pure_crystal": 1.8}, "3 THz": {"by_the_defects": 95, "by_their_mass_alone": 7.5, "by_their_bonds_alone": 1.9, "in_the_pure_crystal": 6.0}, "4 THz": {"by_the_defects": 240, "by_their_mass_alone": 47, "by_their_bonds_alone": 7.9, "in_the_pure_crystal": 5.9}, "6 THz": {"by_the_defects": 81, "by_their_mass_alone": 350, "by_their_bonds_alone": 130, "in_the_pure_crystal": 20}, "8 THz": {"by_the_defects": 120, "by_their_mass_alone": 85, "by_their_bonds_alone": 150, "in_the_pure_crystal": 30}, "12 THz": {"by_the_defects": 140, "by_their_mass_alone": 73, "by_their_bonds_alone": 110, "in_the_pure_crystal": 91}}}, "lowest_resonance": {"frequency_THz": 3.4}, "the_guest's_neighbours": [{"to": "4 Si", "distance_Å": 2.25, "stretching_constant_eV_per_Å2": 11.1}], "C's_neighbours_in_the_pure_crystal": [{"to": "3 Si", "distance_Å": 1.88, "stretching_constant_eV_per_Å2": 10.8}, {"to": "1 Si", "distance_Å": 1.89, "stretching_constant_eV_per_Å2": 10.1}], "principal_stiffnesses_against_moving_that_atom_alone_eV_per_Å2": {"Pd": [13.7, 14.7, 23.8], "C in the pure crystal": [25.8, 26.3, 26.3]}}, "PBEsol": {"mean_conductivity_at_300_K_W_per_m_K": {"pure": 415, "1e17 per cm³": 409, "1e18 per cm³": 374, "1e19 per cm³": 270, "1e20 per cm³": 117, "1e21 per cm³": 34.8}, "defects_per_cm3_that_lower_it_by": {"a tenth": 1e+18, "half": 2.5e+19}, "with_1e20_defects_per_cm3": {"fall_at_300_K_percent": 72, "added_thermal_resistivity_at_300_K_m_K_per_kW": 6.1, "conductivity_at_300_K_with_part_of_the_scattering_W_per_m_K": {"the change of mass alone": 148, "the change of the bonds alone": 174}, "other_conductivities_W_per_m_K": {"across c, at 300 K": {"pure": 440, "with_defects": 121}, "along c, at 300 K": {"pure": 363, "with_defects": 111}, "at 200 K": {"pure": 888, "with_defects": 167}, "at 400 K": {"pure": 262, "with_defects": 94.3}, "at 600 K": {"pure": 151, "with_defects": 70.1}, "with boundaries that limit free paths to 20 nm, at 300 K": {"pure": 31.6, "with_defects": 22.9}, "with boundaries that limit free paths to 100 nm, at 300 K": {"pure": 92.0, "with_defects": 44.4}, "with boundaries that limit free paths to 1000 nm, at 300 K": {"pure": 230, "with_defects": 66.2}}, "below_which_half_of_the_heat_is_carried_by_relaxation_times_at_300_K": {"frequency_THz": {"pure": 4.9}, "free_path_nm": {"pure": 850}}, "mean_scattering_rates_of_phonons_at_300_K_per_ns": {"2 THz": {"by_the_defects": 3.4, "by_their_mass_alone": 1.2, "by_their_bonds_alone": 0.53, "in_the_pure_crystal": 2.2}, "3 THz": {"by_the_defects": 370, "by_their_mass_alone": 9.4, "by_their_bonds_alone": 3.4, "in_the_pure_crystal": 6.0}, "4 THz": {"by_the_defects": 270, "by_their_mass_alone": 66, "by_their_bonds_alone": 17, "in_the_pure_crystal": 5.8}, "6 THz": {"by_the_defects": 73, "by_their_mass_alone": 260, "by_their_bonds_alone": 180, "in_the_pure_crystal": 23}, "8 THz": {"by_the_defects": 130, "by_their_mass_alone": 74, "by_their_bonds_alone": 150, "in_the_pure_crystal": 35}, "12 THz": {"by_the_defects": 140, "by_their_mass_alone": 80, "by_their_bonds_alone": 110, "in_the_pure_crystal": 100}}}, "lowest_resonance": {"frequency_THz": 3.1}, "the_guest's_neighbours": [{"to": "4 Si", "distance_Å": 2.26, "stretching_constant_eV_per_Å2": 11.0}], "C's_neighbours_in_the_pure_crystal": [{"to": "3 Si", "distance_Å": 1.88, "stretching_constant_eV_per_Å2": 10.4}, {"to": "1 Si", "distance_Å": 1.9, "stretching_constant_eV_per_Å2": 9.7}], "principal_stiffnesses_against_moving_that_atom_alone_eV_per_Å2": {"Pd": [13.1, 14.6, 23.0], "C in the pure crystal": [23.9, 24.5, 24.5]}}}, "agreement": "At 300 K, 1e20 of these defects per cm³ lower the mean conductivity by 69% in r²SCAN, 71% in HSE06 and 72% in PBEsol. So the methods agree closely on the added resistivity, whose largest value is 1.11 times the smallest. Beside that of the C that it replaces, the guest's mean stiffness is 30% lower in r²SCAN, 33% lower in HSE06 and 30% lower in PBEsol. In r²SCAN and HSE06 the change of mass alone scatters more than that of the bonds; in PBEsol the changes of mass and of the bonds scatter about equally. The lowest resonance is at 3.5 THz in r²SCAN, 3.4 THz in HSE06 and 3.1 THz in PBEsol.", "structure": {"host": {"cell_in_Å": {"r²SCAN": {"a": 3.076, "c": 10.071}, "HSE06": {"a": 3.069, "c": 10.048}, "PBEsol": {"a": 3.079, "c": 10.08}}, "sites_in_r²SCAN": [["Si", "2a", 0.0, 0.0, 0.0], ["Si", "2b", 0.3333, 0.6667, 0.25], ["C", "2a", 0.0, 0.0, 0.1874], ["C", "2b", 0.3333, 0.6667, 0.4381]], "starting_structure": "a calculated one from the Alexandria database"}, "the_guest's_place_in_r²SCAN_as_fractions_of_the_cell": [0.245, 0.491, 0.45], "nearby_atoms_in_r²SCAN_in_Å_from_the_guest_with_x_along_a_and_y_in_the_plane_of_a_and_b": [["Pd", 0.0, 0.0, 0.0], ["Si", 0.0, 0.5, -2.2], ["Si", -1.64, 1.44, 0.54], ["Si", 1.65, 1.44, 0.55], ["Si", 0.01, -2.13, 0.82], ["C", -1.59, -2.2, -0.17], ["C", 1.6, -2.21, -0.16], ["C", 0.01, -1.3, 2.51], ["C", 0.0, -1.32, -2.69], ["C", 3.11, 0.47, -0.13], ["C", -3.1, 0.48, -0.13], ["C", -1.54, 1.37, 2.41], ["C", 1.55, 1.37, 2.42], ["Si", 1.55, -2.19, -2.03], ["Si", -1.54, -2.19, -2.04]]}, "notes": {"on all the methods": ["These values are for this defect alone, spread at random, with no clusters or precipitates. The higher concentrations may be far more than the crystal can dissolve.", "Spin–orbit coupling is left out.", "In r²SCAN, the added resistivity at 1e20 per cm³ changes by 4.4% without the finest mesh of wavevectors, by relaxation times, and by 0.6% if the second neighbours' own force constants come from the strain alone.", "In the small supercell, one k-point leaves a force of up to 0.19 eV/Å in r²SCAN on the structure that was relaxed with several. So the defect feels its periodic images strongly there, and the other methods' differences from r²SCAN are less sure.", "The pure crystal's own force constants and scattering rates were calculated once beforehand, in 392 core-hours, which the runs below leave out."]}, "run_times": ["r²SCAN relaxation in VASP, 2 runs (72 to 256 atoms): 422 to 973 s each on 32 vCPUs (AMD EPYC, Intel Xeon).", "r²SCAN relaxation in VASP (72 atoms): 68 s on 16 vCPUs (AMD EPYC).", "r²SCAN force constants in VASP (72 atoms): 1,845 s on 16 vCPUs (AMD EPYC).", "the change in the force constants, and the supercell's stability, 4 runs: 2 s each on 4 vCPUs (AMD EPYC, Intel Xeon).", "r²SCAN force constants in VASP, 6 runs (256 atoms): 1,317 to 2,262 s each on 32 vCPUs (AMD EPYC, Intel Xeon).", "the T-matrix, and the Boltzmann equation in phono3py, 3 runs: 226 to 335 s each on 16 vCPUs (AMD EPYC).", "the scattering's phase shifts, for any resonances, 3 runs: 66 to 75 s each on 16 vCPUs (AMD EPYC).", "HSE06 relaxation in VASP (72 atoms): 353 s on 16 vCPUs (AMD EPYC).", "HSE06 force constants in VASP, 2 runs (72 atoms): 519 to 2,681 s each on 16 vCPUs (AMD EPYC, Intel Xeon).", "PBEsol relaxation in VASP (72 atoms): 82 s on 16 vCPUs (AMD EPYC).", "PBEsol force constants in VASP (72 atoms): 569 s on 16 vCPUs (AMD EPYC)."]}